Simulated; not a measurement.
{"series": "Decomposition of MoCl2(L)2 in the gas", "what_changes": "the ligand L", "about": "These values are gathered from the members' own records, and the series may have further members that aren't given here. A pair of members is compared in the methods that have both. The methods disagree on it if two put it in opposite orders, each by more than any stated margin, and it's otherwise too close to tell if one is within that margin. Signs are counted likewise. A percentage is null where the mean size is within the margin. Agreement between methods doesn't show that they're right.", "quantities": [{"quantity": "log10 of the forward rate per second of the first step of decomposition, or of a ceiling on it, at 300 °C", "methods_and_checks": ["Single points in Gaussian bases in the DFT code, on PBE0-D3(BJ) structures, for the single steps that a search with the learned potential OrbMol-v2 found likeliest. Saddles have transition-state theory's rates, and bonds that break without one a ceiling, from rejoining at every collision. The rates are for 10 Pa of the vapour in 100 Pa of N2, and are forward ones alone, so less is lost where the products rejoin. Surfaces, chains and routes of several steps aren't counted, and can be far faster. Against 5 measured rates of silanes' and aluminium alkyls' eliminations at high pressure, the rates were off by a mean factor of 18.1 in ωB97M-V, 19.8 in PBE0-D3(BJ) and 86.0 in r²SCAN-D4. As free-energy barriers, in ωB97M-V, 8 differences between them of over 0.2 eV (0.68 on average) were 29% off, and 100% had the right sign. So ωB97M-V missed our pass mark (tenfold, with differences under 50% off and 85% right in sign). No transition metal's rate was checked, nor the slowing at low pressure."], "members": [{"member": "Mo((CH3)3CN)2Cl2", "note": "In ωB97M-V at 300 °C the fastest is Mo((CH3)3CN)2Cl2 → Mo(CH3C(CH3)N)((CH3)3CN)Cl2 + CH3, which has only a ceiling. It's for single molecules, with no oligomer counted. Its own record has doubts.", "ωB97M-V": -2.6, "PBE0-D3(BJ)": -2.3, "r²SCAN-D4": -0.9, "ωB97M(2)": -5.6, "CCSD(T)": -4.7}, {"member": "MoCp2Cl2", "note": "In ωB97M-V at 300 °C the fastest is MoCp2Cl2 → MoCpCl2 + Cp, which has only a ceiling. It's for single molecules, with no oligomer counted. Its own record has doubts.", "ωB97M-V": -0.6, "PBE0-D3(BJ)": 0.2, "r²SCAN-D4": 1.2, "ωB97M(2)": -5.7, "CCSD(T)": -3.8}, {"member": "MoO2Cl2", "note": "In ωB97M-V at 300 °C the fastest is MoO2Cl2 → MoO2Cl + Cl, which has only a ceiling. Each channel is weighted by the share of the formula units that are in its reactant. Its own record has doubts.", "ωB97M-V": -20.4, "PBE0-D3(BJ)": -21.3, "r²SCAN-D4": -22.7, "ωB97M(2)": -21.4, "CCSD(T)": -20.5}], "agreement": {"margin": 0.5, "all methods": {"on_each_member's_sign": {"agree": 2, "disagree": 1}, "on_each_pair's_order": {"agree": 2, "disagree": 0, "too_close_to_tell": 1}}, "PBE0-D3(BJ) against ωB97M-V": {"on_each_member's_sign": {"agree": 2, "disagree": 0, "too_close_to_tell": 1}, "on_each_pair's_order": {"agree": 3, "disagree": 0}, "mean_difference": 0.0667, "mean_absolute_difference_as_percent_of_the_mean_size": 8.5, "mean_absolute_difference_in_changes_between_members_as_percent_of_their_mean_size": 8.6}, "r²SCAN-D4 against ωB97M-V": {"on_each_member's_sign": {"agree": 2, "disagree": 1}, "on_each_pair's_order": {"agree": 3, "disagree": 0}, "mean_difference": 0.4, "mean_absolute_difference_as_percent_of_the_mean_size": 24.6, "mean_absolute_difference_in_changes_between_members_as_percent_of_their_mean_size": 20.7}, "ωB97M(2) against ωB97M-V": {"on_each_member's_sign": {"agree": 3, "disagree": 0}, "on_each_pair's_order": {"agree": 2, "disagree": 0, "too_close_to_tell": 1}, "mean_difference": -3.03, "mean_absolute_difference_as_percent_of_the_mean_size": 38.6, "mean_absolute_difference_in_changes_between_members_as_percent_of_their_mean_size": 20.7}, "CCSD(T) against ωB97M-V": {"on_each_member's_sign": {"agree": 3, "disagree": 0}, "on_each_pair's_order": {"agree": 3, "disagree": 0}, "mean_difference": -1.8, "mean_absolute_difference_as_percent_of_the_mean_size": 22.9, "mean_absolute_difference_in_changes_between_members_as_percent_of_their_mean_size": 15.7}}}]}